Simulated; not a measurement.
{"formula": "SrIrPtGa2", "space_group": "P4/nmm", "property": "electric field gradients and quadrupole couplings", "method": {"name": "r²SCAN", "program": "dft", "known_error": "These runs use's own PAW data, which differ from the ground state's."}, "notes": ["The gradients are for atoms at rest. Vzz is the tensor's principal value of largest size. A coupling is the size of eQVzz/h, for the isotope's tabulated quadrupole moment Q (Stone, IAEA, INDC(NDS)-0833, 2021). A site's number counts its element's sites in the structure's order.", "Spin–orbit coupling is left out, which can move the gradients at and beside Ir and Pt. In our tests it moved some heavy elements' by next to nothing, and Bi's in Bi₂Se₃ by over half.", "We haven't compared a gradient at Pt with measurement, so the known error doesn't cover it."], "caution": "Some of these results are doubtful; see the notes after them.", "values": {"sites": {"Sr": {"Vzz_1e21_V_per_m2": 1.87, "asymmetry": 0.0, "isotope": "87Sr", "quadrupole_coupling_size_MHz": 13.8, "highest_NQR_line_MHz": 2.3}, "Ir": {"Vzz_1e21_V_per_m2": -12.9, "asymmetry": 0.0, "Vzz_axis": "along c (towards a neighbouring Ga)", "isotope": "191Ir", "quadrupole_coupling_size_MHz": 254, "highest_NQR_line_MHz": 127}, "Pt": {"Vzz_1e21_V_per_m2": 17.2, "asymmetry": 0.0}, "Ga1": {"Vzz_1e21_V_per_m2": null}, "Ga2": {"Vzz_1e21_V_per_m2": -6.17, "asymmetry": 0.0, "isotope": "69Ga", "quadrupole_coupling_size_MHz": 25.5, "highest_NQR_line_MHz": 12.8}}}, "structure": {"origin_choice": 2, "cell": {"a": 4.334, "c": 10.282}, "sites": [["Sr", "2c", 0.25, 0.25, 0.2501], ["Ir", "2c", 0.25, 0.25, 0.6274], ["Pt", "2a", 0.75, 0.25, 0], ["Ga", "2b", 0.75, 0.25, 0.5], ["Ga", "2c", 0.25, 0.25, 0.87]], "relaxed_in": "r²SCAN", "starting_structure": "a calculated one from the Open Quantum Materials Database"}, "ground_state": {"method": "r²SCAN", "program": "dft", "energy_above_hull_meV_per_atom": 47, "magnetic_order": "none"}, "notes_on_the_results": {"notes": ["In 10²¹ V/m², Vzz comes out as −0.14 (asymmetry 0.00) at Ga1. That isn't given as a value, since it changes much with the k-points.", "By Löwdin's projections in the DFT code, Ir's d orbitals hold 8.21 electrons, and dxy + dx²−y² − (dxz + dyz)/2 − dz² is +0.06, with z along the axis of Vzz. These counts move charge from anions to cations, so they compare only between sites with like neighbours, and to about 0.03 electron. A positive imbalance makes Vzz more positive, but uneven p orbitals, which aren't counted, often outweigh it.", "The gradient at Pt is what is left of large parts that cancel.", "The gradient at Ir is less sure than the known error says.", "At Sr, Pt and Ga2, a coarser mesh of k-points may change the gradient by up to a quarter, or by 0.04 × 10²¹ V/m² where it is small.", "The remaining notes are on the crystal's structure and ground state.", "Another structure of this formula, one from OQMD in space group P4/nmm too but with its atoms arranged differently, lies 42 meV per atom below the crystal."]}, "run_times": {"this_property": ["r²SCAN single point with electric field gradients (10 atoms, 2,000 k-points): 54 s on 4 vCPUs (Intel Xeon).", "r²SCAN single point with electric field gradients on a coarser k-mesh as a check (10 atoms, 968 k-points): 46 s on 4 vCPUs (Intel Xeon).", "r²SCAN single point (10 atoms, 486 k-points): 58 s on 4 vCPUs (Intel Xeon).", "Together these used 11 vCPU-minutes."]}}